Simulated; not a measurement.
{"formula": "Sc4AuS2", "space_group": "Cmcm", "property": "optical response and colour of a metal", "method": {"name": "r²SCAN", "program": "dft", "known_error": "In our tests on 21 metals, its reflectance near 633 nm missed the measured one by 4 percentage points in the median, but by 19 to 28 in copper, TiN and AuAl₂, and in an earlier test by 38 in VN."}, "notes": ["The spectrum is that of independent particles, without local fields or spin–orbit coupling. The free electrons' damping isn't calculated, but taken as 0.1 eV. The transitions between bands are smeared by 0.1 eV, and their lifetimes, which would smooth peaks and dips, are left out.", "A reflectance is a flat surface's at normal incidence, and the colour is that of its mirror reflection in daylight. They and ε are means over polarisations. The film is free-standing and has that mean ε, and the sunlight is AM1.5G. The sphere is far smaller than the wavelength, and a value for a range is a mean over photon energy.", "The lowest plasmon is taken as the first energy at which ε₁ rises through zero with an ε₂ under 2, or under 5 if that zero is sharp. The strongest peak of energy loss can lie far higher. Over 8 eV ε₁ often grazes zero, so the plasmon can be many eV wide, and another zero could have counted. Its energy hasn't been tested against measurement."], "values": {"unscreened_plasma_energy_of_free_electrons_eV": 2.51, "least_unscreened_plasma_energy_over_polarisations_eV": 1.65, "polarisation_of_plasmon_and_onset": "along a", "lowest_plasmon_eV": 12.91, "interband_onset_eV": null, "reflectance_percent": {"450 nm": 38, "550 nm": 43, "633 nm": 47, "650 nm": 49}, "permittivity_at_633_nm": {"ε1": -1.2, "ε2": 11}, "interband_ε2": {"0.5 eV": 52, "0.75 eV": 34, "1 eV": 28, "1.25 eV": 20, "1.5 eV": 18, "2 eV": 11, "3 eV": 7.4, "5 eV": 6.8}, "plasmonic_quality_−ε1/ε2_at_633_nm": 0.1, "colour_CIELAB": {"L*": 72, "a*": 2, "b*": 6, "C*": 7}, "sunlight_absorbed_by_an_opaque_piece_percent": 49, "daylight_through_a_10_nm_film_percent": 41, "width_of_hyperbolic_range_eV": 0.0, "absorption_of_a_small_sphere_in_water_um2_per_um3": {"400 to 700 nm": 25, "700 to 1350 nm": 7.2}, "mean_interband_ε2_from_800_to_2500_nm": 28}, "structure": {"cell": {"a": 3.63, "b": 12.026, "c": 12.653}, "sites": [["Sc", "4a", 0, 0, 0], ["Sc", "4c", 0, 0.4348, 0.25], ["Sc", "8f", 0, 0.2739, 0.6221], ["Au", "4c", 0, 0.1095, 0.25], ["S", "8f", 0, 0.3633, 0.0594]], "relaxed_in": "r²SCAN", "starting_structure": "a calculated one from the Alexandria database"}, "ground_state": {"method": "r²SCAN", "program": "dft", "energy_above_hull_meV_per_atom": 12, "magnetic_order": "none"}, "notes_on_the_results": {"notes": ["The free electrons' plasma energy is 2.51 eV (3.5 along a, 1.6 along b and 1.9 along c). The plasmon is given for light polarised along a, where the crystal conducts best. That polarisation's ε₁ first rises through zero at 2.91 eV, but with an ε₂ of 6.3 that is too damped to count as a plasmon. The lowest zero that is sharp, or has little loss, is the plasmon at 12.91 eV.", "Up to 8 eV, the mean ε₂ of the transitions between bands has a local peak of 7.1 at 5.1 eV. For light polarised along a, the ε₂ of the transitions between bands is already over 1 at 0.3 eV, the lowest energy that is looked at, so no onset is given. A clear window, in which it stays under 1 just above the plasmon, is looked for only where the plasmon lies under 5 eV.", "At 633 nm, by axis, ε is −3.4 + 9.6i along a, −1.6 + 9.8i along b and 1.5 + 14i along c. Depending on the polarisation, it reflects 50% along a, 46% along b and 46% along c, a contrast of 5 points by the unrounded values.", "The absorption of a small sphere of it in water has no strong, clear peak between 0.5 and 5 eV. The sphere's plasmon needs ε₁ near −3.5 and a small ε₂.", "From 0.3 eV, the lowest energy that is looked at, to 1.62 eV, ε₁ is negative for one polarisation and positive for another, and that is the widest of several such stretches. But to count as hyperbolic it has to be larger in size than ε₂ in both, and no such range is 0.05 eV wide. Within that stretch it comes nearest at 0.80 eV, where ε is −29 + 38i along a, 1.8 + 41i along b and 14 + 22i along c."]}, "run_times": {"this_property": ["r²SCAN single point with independent-particle optics (14 atoms, 240 k-points, 120-point k-mesh for the optics, 197 bands, k·p interpolation between the k-points): 2.2 min on 4 vCPUs (AMD EPYC)."]}}